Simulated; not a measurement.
{"property": "cleavage", "host": "TiAl", "host_structure": "L1₀", "plane": "(1 0 1)", "series": ["The cleavage of L1₀ TiAl", "The cleavage of L1₀ crystals on (1 0 1)"], "definition": "The work of separation is the energy to part the crystal at a cut, per unit area, and so is the sum of the two new faces' energies. The rigid one moves the two sides apart with no atom relaxed, and the traction is its slope with the opening. The cut is the one with the lowest relaxed work that was found in the plane's own cell, and the lowest work also counts any wider cell that was searched. Griffith's toughness is the stress intensity at which a sharp mode-I crack on this plane releases the lowest work, by anisotropic elasticity in plane strain. It is given as a range over the directions of the crack's front. It leaves out lattice trapping and plastic flow, so a ductile metal's real toughness is far higher. The z axis is the plane's normal, so a slab's upper face is (1 0 1).", "method": "r²SCAN in VASP 6.6.1 (a patched build), on 22 atoms that are 15.6 Å thick, in a cell of 3.98 × 5.68 Å, with about 12.5 Å of vacuum once they're apart. The learned potential PET-MAD ranked 2 cuts of the plane's own cell, and searched the lowest for other forms, in 90 relaxations from shakes and bursts of heat. It searched 3 doubled cells likewise, for reconstructions and stepped cuts, in 972 more. r²SCAN then relaxed the starts that are listed, and every value and structure here is DFT's. No atom was added or removed, and a reconstruction of a longer period would be missed. Proposed forms in which a layer peels off were left out, since in a metastable crystal they begin another phase. So were clean faces on which the search's heat or hard shakes had put an atom on another element's site, or sunk one metal below another, which takes diffusion. The slab's middle, with 6 of its atoms, was held as in the crystal. The rest was relaxed on 36 k-points, and the energy is on 98 k-points, with Methfessel–Paxton smearing of 0.2 eV and, where its faces differ, a dipole correction. A relaxation had that only if the slab has a gap and its two vacuum levels differ by over 1 eV. The closed cell has the same points in the plane, and its cut was opened by lengthening its third vector, with fewer points along that as it opens, which can move the curve's tail by up to 3% of the work. All values are from plane waves to 600 eV and the PAW datasets Ti_sv_GW and Al. Stresses were corrected for the basis's Pulay stress. Moments, parallel on each face, were tried on any d elements among the atoms that lose bonds. A magnetic state is given if it's over 4 meV lower, so where moments are just setting in, a traction can be too high by a few per cent of the peak. PBEsol, RPBE and r²SCAN+rVV10 repeated the key energies, and the traction at r²SCAN's peak, as single points on its structures, strained to their own lattices, but for r²SCAN+rVV10, which is on r²SCAN's. The other functionals had the starting moments of r²SCAN's magnetic states, and tried no others. Bader's charges are from critic2. Neighbours are listed out to 3.43 Å, or to 1.22 times the nearest one's distance if that is more, and gaps are those on the k-mesh. There is no spin–orbit coupling, zero-point motion or temperature.", "known_errors": "The main method missed its check against published measurements, most of them taken from abstracts or at second hand: Griffith's toughness was off by 64% (1.3 MPa√m) at the median of 12 measured planes of metallic crystals, and too low in 9, as plastic flow adds to the real one, and the order was right in 60% of the pairs whose measurements differ by over 30%. The plane of lowest toughness was one that is seen to cleave most readily in 36 of 47 crystals. In a sample of planes, a finer k-mesh or a thicker slab moved the work by under 1%, but by 3% where a face reconstructs deeply. Single points in a second code, our DFT code, on the same structures gave most works within 2%, and all within about 4%. With dispersion a slab still attracts its images: twice the vacuum raised such functionals' works by up to 0.013 J/m², which is 3% of a layered crystal's. A harder search of the wider cells was then added wherever a wider form competes, except in metallic elements, but such a plane may have a still lower one. The traction is that of the cut of the lowest rigid work, and on the learned potential another cut's peak is over 10% lower in 4% of planes.", "doubts": ["Some of these results are doubtful; see the notes after them."], "rigid_work_of_separation_J_per_m2": {"r2SCAN": 4.29, "PBEsol": 4.6, "RPBE": 3.84, "r2SCAN+rVV10": 4.66}, "relaxed_work_of_separation_J_per_m2": {"r2SCAN": 4.21, "PBEsol": 4.53, "RPBE": 3.77, "r2SCAN+rVV10": 4.58}, "agreement_on_the_lowest_work": "The methods span 0.81 J/m², or 19% of their mean size.", "peak_traction_GPa": {"r2SCAN": 24.9, "PBEsol": 25.9, "RPBE": 22.5, "r2SCAN+rVV10": 25.6}, "agreement_on_the_traction": "The methods span 3.4 GPa, or 14% of their mean size.", "opening_at_the_peak_r2SCAN_ang": 0.69, "Griffith_toughness_r2SCAN_MPa_sqrt_m": [0.91, 0.98], "stiffness_along_the_normal_r2SCAN_GPa": 261, "cut": {"bonds_broken_in_the_cell": "2 Ti–Ti of 2.81 Å, 2 Al–Al of 2.81 Å, 8 Ti–Al of 2.84 Å", "outermost_atoms": "1 Ti + 1 Al on both faces", "gap_between_its_atomic_planes_ang": 1.42, "bonds_broken_per_nm2": 53.1, "rigid_work_per_broken_bond_r2SCAN_eV": 0.5}, "perfect_crystal_r2SCAN": {"space_group": "P4/mmm (123)", "conventional_cell_to_which_the_indices_refer": {"a_ang": 3.975, "c_ang": 4.062}, "atoms": [{"element": "Ti", "neighbours_ang": "4 Ti at 2.811, 8 Al at 2.842", "bader_charge_e": 0.74}, {"element": "Al", "neighbours_ang": "4 Al at 2.811, 8 Ti at 2.842", "bader_charge_e": -0.74}]}, "starts_on_the_coarser_mesh_r2SCAN": [{"start": "the rigid cut", "work_J_per_m2": 4.54}, {"start": "the rigid cut", "cut": {"bonds_broken_in_the_cell": "2 Ti–Ti of 2.81 Å, 2 Al–Al of 2.81 Å, 10 Ti–Al of 2.84 Å", "outermost_atoms": "1 Al on the upper face and 1 Ti on the lower", "shape": "it shares one atomic plane's atoms between the sides"}, "work_J_per_m2": 5.14}, {"start": "a trial of moments", "work_J_per_m2": 4.21, "ended": "as the one given"}, {"start": "a shake of the best", "work_J_per_m2": 4.21}, {"start": "the potential's lowest", "cells": 2, "cut": "another, which is stepped", "work_J_per_m2": 4.35}], "relaxed_slab_r2SCAN": {"work_function_eV": 3.97, "moment_muB_per_cell": 5.71, "outermost_atoms_of_either_face": [{"element": "Al", "depth_ang": 0.0, "moved_outwards_ang": -0.01, "moved_sideways_ang": 0.01, "neighbours_ang": "2 Al at 2.758, 1 Ti at 2.801, 2 Ti at 2.843, 2 Ti at 2.874", "bader_charge_e": -0.67, "moment_muB": 0.0}, {"element": "Ti", "depth_ang": 0.09, "moved_outwards_ang": -0.09, "moved_sideways_ang": 0.02, "neighbours_ang": "2 Ti at 2.747, 3 Al at 2.775, 2 Al at 2.843", "bader_charge_e": 0.66, "moment_muB": 1.03}, {"element": "Al", "depth_ang": 1.34, "moved_outwards_ang": 0.07, "moved_sideways_ang": 0.04, "neighbours_ang": "2 Al at 2.758, 2 Ti at 2.776, 1 Ti at 2.816, 2 Ti at 2.834, 1 Ti at 2.870, 2 Al at 2.875, 1 Ti at 2.913", "bader_charge_e": -0.65, "moment_muB": -0.02}, {"element": "Ti", "depth_ang": 1.43, "moved_outwards_ang": -0.02, "moved_sideways_ang": 0.07, "neighbours_ang": "2 Ti at 2.747, 3 Al at 2.816, 2 Ti at 2.828, 1 Al at 2.831, 3 Al at 2.872", "bader_charge_e": 0.69, "moment_muB": 0.61}], "structure": {"cell_ang": [[3.975, 0.0, 0.0], [0.0, 5.684, 0.0], [0.0, 0.0, 26.7]], "atoms_ang": ["Ti 3.975 -2.763 6.344", "Al 0.000 0.075 6.259", "Ti 5.963 -4.102 7.687", "Al 1.988 -1.287 7.601", "Ti 7.950 -5.572 9.060", "Al 3.975 -2.709 9.115", "Ti 9.938 -6.965 10.514", "Al 5.963 -4.113 10.518", "Ti 11.926 -8.341 11.932", "Al 7.950 -5.499 11.932", "Ti 13.913 -9.731 13.353", "Al 9.938 -6.890 13.353", "Ti 15.901 -11.122 14.773", "Al 11.926 -8.280 14.773", "Ti 17.889 -12.498 16.192", "Al 13.913 -9.666 16.188", "Ti 19.876 -13.890 17.646", "Al 15.901 -11.070 17.590", "Ti 21.864 -15.361 19.019", "Al 17.889 -12.492 19.105", "Ti 23.851 -16.699 20.361", "Al 19.876 -13.854 20.446"]}}, "notes_on_the_results": {"doubts": ["From either of two starts, a single point for PBEsol's value kept under half the moments of the state that it repeats, so it may be another magnetic state's.", "From either of two starts, a single point for RPBE's value kept under half the moments of the state that it repeats, so it may be another magnetic state's.", "r²SCAN gave the host's atoms at the faces moments of up to 1.1 μB, though the crystal isn't a magnet. It tends to overstate metals' magnetism."]}, "run_times": ["r²SCAN relaxation of the crystal, in VASP (2 atoms): 382 s on 16 vCPUs (AMD EPYC).", "a search of cuts and their faces on the learned potential PET-MAD (22 atoms): 325 s on 16 vCPUs (AMD EPYC).", "r²SCAN relaxation of a slab, in VASP, 5 runs (22 to 44 atoms): 843 to 9,167 s each on 32 vCPUs (AMD EPYC).", "r²SCAN relaxation of a slab, from a shake, in VASP (22 atoms): 4,625 s on 32 vCPUs (AMD EPYC).", "r²SCAN single point of a slab, in VASP, 4 runs (22 atoms): 238 to 2,693 s each on 32 vCPUs (AMD EPYC).", "r²SCAN single point of the closed cell, in VASP (22 atoms): 1,178 s on 32 vCPUs (AMD EPYC).", "r²SCAN single point of a partly opened cut, in VASP, 11 runs (22 atoms): 1,083 to 18,388 s each on 32 vCPUs (AMD EPYC, Intel Xeon).", "PBEsol relaxation of the crystal, in VASP (2 atoms): 45 s on 16 vCPUs (AMD EPYC).", "PBEsol single point of the closed cell, in VASP (22 atoms): 466 s on 32 vCPUs (Intel Xeon).", "PBEsol single point of a slab, in VASP, 4 runs (22 atoms): 762 to 990 s each on 32 vCPUs (AMD EPYC, Intel Xeon).", "PBEsol single point of a partly opened cut, in VASP, 2 runs (22 atoms): 1,809 to 1,845 s each on 32 vCPUs (AMD EPYC).", "RPBE relaxation of the crystal, in VASP (2 atoms): 51 s on 16 vCPUs (AMD EPYC).", "RPBE single point of the closed cell, in VASP (22 atoms): 634 s on 32 vCPUs (AMD EPYC).", "RPBE single point of a slab, in VASP, 4 runs (22 atoms): 891 to 1,116 s each on 32 vCPUs (AMD EPYC).", "RPBE single point of a partly opened cut, in VASP, 2 runs (22 atoms): 1,957 to 2,112 s each on 32 vCPUs (AMD EPYC).", "r²SCAN+rVV10 single point of the closed cell, in VASP (22 atoms): 813 s on 32 vCPUs (AMD EPYC).", "r²SCAN+rVV10 single point of a slab, in VASP, 2 runs (22 atoms): 1,825 to 3,241 s each on 32 vCPUs (AMD EPYC).", "r²SCAN+rVV10 single point of a partly opened cut, in VASP (22 atoms): 3,704 s on 32 vCPUs (AMD EPYC).", "a search of faces in a wider cell on the learned potential PET-MAD, 6 runs (44 atoms): 445 to 1,243 s each on 16 vCPUs (AMD EPYC, Intel Xeon).", "r²SCAN phonons and stiffness of the unstrained crystal, in VASP (32 atoms): 2,165 s on 32 vCPUs (AMD EPYC)."]}